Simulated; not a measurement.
{"formula": "Mg4HgS5", "space_group": "R3m", "property": "point defect", "of": {"defect": "Mg on Hg's site"}, "method": {"name": "r²SCAN supercell at one k-point, searched from several starting structures in PBEsol, corrected for its size, and set against HSE06's band edges", "program": "VASP 6.6.1, with our DFT code for the band edges and the permittivity, and pydefect 0.10.1 for the correction"}, "notes": ["Charges from +2 to −2 were calculated, in a supercell of 70 atoms whose images lie 10.7 Å apart. There, at one mean-value k-point, away from Γ, VASP relaxed 18 defect structures with PBEsol, and then, with r²SCAN, the best at each charge that the defect held. A relaxation stops, often at its first step in the second functional, once it is predicted to gain under 4 meV more in the first or 8 meV in the second, and that gain is counted. One that runs out of steps may have up to 50 meV left. The size correction (after Kumagai and Oba) uses a static permittivity of 7.3 to 8.7 by axis.", "The remaining notes are on the crystal's structure and ground state.", "The gap in r²SCAN is typically 20 to 30% too narrow, by our tests."], "caution": "Some of these results are doubtful; see the notes after them.", "values": {"host_band_gap_eV": 2.28, "stable_charges": [0], "transition_levels": [], "formation_energy_with_fermi_level_at_valence_band_top_eV": {"+2": 0.6, "+1": 0.39, "0": -0.15, "-1": 2.73}, "formation_energy_with_fermi_level_in_mid_gap_eV": -0.15, "growth_for_these_energies": {"favours_the_defect": "most", "chemical_potentials_from_elements_at_0_K_eV": {"Mg": -2.87, "Hg": 0.0}, "in_equilibrium_with": ["the phases into which the crystal would decompose, in its place", "solid HgS from the Materials Project", "solid MgS from the Materials Project"]}}, "structure": {"cell": {"a": 4.044, "c": 49.432}, "sites": [["Mg", "3a", 0, 0, 0], ["Mg", "3a", 0, 0, 0.1969], ["Mg", "3a", 0, 0, 0.3988], ["Mg", "3a", 0, 0, 0.7978], ["Hg", "3a", 0, 0, 0.597], ["S", "3a", 0, 0, 0.1472], ["S", "3a", 0, 0, 0.3492], ["S", "3a", 0, 0, 0.5454], ["S", "3a", 0, 0, 0.7482], ["S", "3a", 0, 0, 0.9505]], "relaxed_in": "r²SCAN", "starting_structure": "a calculated one from the Alexandria database"}, "ground_state": {"method": "r²SCAN", "program": "our DFT code", "energy_above_hull_meV_per_atom": 38, "magnetic_order": "none"}, "notes_on_the_results": {"notes": ["Its formation energy is below zero at every Fermi level, so either the crystal takes up this defect in bulk, or a competing phase that would limit it isn't listed.", "Aligned by the mean electrostatic potential, HSE06's valence-band top lies 0.40 eV below r²SCAN's, and its conduction-band bottom 0.17 eV above r²SCAN's, whose gap is 1.72 eV with the supercell's settings. These values leave out spin–orbit coupling, which narrows the ground state's gap by 0.03 eV. Unless it is said below, a deep level stays put while those edges move, so its depth changes by that edge's shift.", "The defect is neutral at every Fermi level, with no level in the gap.", "At a charge of 0, it has 4 S at 2.41 to 2.45 Å, where Hg had 4 S at 2.54 Å.", "At a charge of +2 it or the atoms near it can rearrange, but the best such structure that was found misses being stable by 0.75 eV where it comes nearest: it has 4 S at 2.33 to 2.44 Å, where Hg had 4 S at 2.54 Å, and lies 0.4 Å off the site, and 2 S atoms have moved 1.0 Å off their sites, and two S have formed a bond of 2.13 Å.", "These energies put the crystal 38 meV per atom above its competing phases of other formulas, so it is taken as level with them, which narrows the chemical potentials' range or fixes them.", "These numbers aren't settled, and are only for information. With the Fermi level at the valence-band top, the formation energy came out at 6.06 eV at a charge of −2.", "At a charge of +1, where it isn't stable, the last carriers may be the band's own, which only so small a cell holds near the defect. An electron that might trap itself beside it wasn't sought. Only the nearest neighbours are listed, so longer bonds may be left out."], "on_the_method": {"known_error": "This sort of defect wasn't checked systematically, but donors' levels deeper than 0.1 eV were 0.4 eV from measured ones on average, and anion vacancies' 0.6 eV; formation energies were 0.5 eV off for Schottky and Frenkel pairs, nearly all in halides, and a like calculation of neutral oxygen vacancies was 0.8 eV off."}}, "run_times": {"this_property": ["Our DFT code, r²SCAN single point (10 atoms, 49 k-points): 8 s on 4 vCPUs (AMD EPYC).", "Our DFT code, HSE06 single point (10 atoms, 49 k-points): 19 s on 16 vCPUs (Intel Xeon).", "Our DFT code, r²SCAN single point with band energies (10 atoms, 100 k-points, bands at 4 k-points): 6 s on 4 vCPUs (AMD EPYC).", "Our DFT code, r²SCAN DFPT Γ-point phonons, permittivity and Born charges with their ground state (10 atoms, 100 k-points, further k-points of its own for the field's response): 55 s on 16 vCPUs (AMD EPYC).", "pydefect, finite-size charge corrections, 22 runs: 1 to 5 s each on 4 vCPUs (AMD EPYC), summing to 65 s.", "Its runs, timed or not, include those on the perfect crystal, and any on an element, but not those behind its hull of competing phases."]}}